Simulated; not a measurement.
{"formula": "Ta2Co2Rh", "space_group": "P4/mbm", "property": "magnetic moments under pressure", "method": {"name": "r²SCAN, from cells of slightly less and more volume with the shape and atoms relaxed, at 0 K", "program": "dft", "known_error": "In our tests of r²SCAN on three strongly magnetic metals, the net moment's fall with pressure was within 12% of the measured one in two of them, but three times too small in YFe₂, and in 29 crystals whose d ln m/d ln V was 1 or more, another meta-GGA found no magnetic order in half, and typically differed by a factor of two in the rest."}, "notes": ["The values leave out spin–orbit coupling.", "The remaining notes are on the crystal's structure and ground state.", "r²SCAN puts the magnetic metals Cr, Fe and Co too low in energy beside many of their compounds, so one that has been made can seem unstable, most of all where that element is among its competing phases.", "r²SCAN can give a metal moments that are too large, or that the real one lacks, and can choose the wrong order."], "caution": "Some of these results are doubtful; see the notes after them.", "structure": {"cell": {"a": 6.826, "c": 2.979}, "sites": [["Ta", "4g", 0.1737, 0.6737, 0], ["Co", "4h", 0.373, 0.873, 0.5], ["Rh", "2b", 0, 0, 0.5]], "relaxed_in": "r²SCAN", "starting_structure": "a calculated one from the Alexandria database"}, "values": {"log_moment_slope_with_log_volume": 7.11, "hydrostatic_bulk_modulus_GPa": 239}, "ground_state": {"method": "r²SCAN", "program": "dft", "energy_above_hull_meV_per_atom": 65, "magnetic_order": "antiferromagnetic"}, "notes_on_the_results": {"notes": ["With 2% less and more volume (steps of 0.02 in ln V), and the shape and atoms relaxed, in the same magnetic order, the pressure changes by +5.02 and −4.53 GPa, which is a bulk modulus of 239 GPa. Each 1% of volume changes a by 0.32% and c by 0.36%.", "The integral of the spin density's size, which is 0.30 μB per atom, changes by −13.66% when squeezed and by +14.78% when stretched, so d ln m/d ln V is 7.11.", "Its elastic constants didn't settle whether the structure is mechanically stable, and these results are for it with its symmetry kept."]}, "run_times": {"this_property": ["r²SCAN relaxation in a fixed cell, 7 runs (10 atoms, 600 k-points, spin-polarised): from 31 s (1 step) to 64 s (3 steps) on 16 vCPUs (Intel Xeon), summing to 5.0 min."]}}